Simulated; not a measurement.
{"formula": "SrN2I2", "space_group": "C2/m", "property": "refractive index and optical absorption", "method": {"name": "r²SCAN with spin–orbit coupling, by independent particles, with the shift that would give HSE06's gap without the coupling, and without excitons, local fields or phonons", "program": "dft", "known_error": "In our tests it missed 15 measured gaps of compounds of Tl, Pb or Bi by 0.4 eV on average, mostly too low, and eight refractive indices were 4% too high."}, "notes": ["Each transition is smeared by 0.1 eV, which limits how well an onset is placed.", "Local fields would lower the index and the absorption most for light polarised perpendicular to its layers. In our tests on four layered semiconductors, that index less the one within the layers was 0.2 to 0.6 too high, so a large birefringence may be half the real one, and a small one many times too small or of the wrong sign.", "The onsets rest on HSE06's gap, which is too narrow in such halides, and leave out excitons, which lower a real edge and so take back part of that error. In our tests on five, that gap lay from 1.5 eV under the measured edge of absorption to 0.3 above it.", "The remaining notes are on the crystal's structure and ground state.", "The gap in r²SCAN+rVV10 is typically 20 to 30% too narrow, by our tests.", "With spin–orbit coupling a gap in r²SCAN+rVV10 is usually too narrow, so it needn't be nearer the real one than the gap without."], "caution": "The crystal's structure or ground state is in some doubt; see the notes after the results.", "values": {"refractive_index_at_long_wavelengths": 1.72, "electronic_permittivity": 2.94, "refractive_index_at_589_nm": 1.75, "refractive_index_at_589_nm_by_polarisation": {"at 5° from c": 1.72, "along b": 1.75, "nearly perpendicular to the bc plane": 1.8}, "birefringence_at_long_wavelengths": 0.074, "birefringence_at_589_nm": 0.079, "abbe_number": 27, "onset_of_direct_absorption_at_1_per_μm_eV": 5.37, "onset_above_band_gap_eV": 0.52, "onset_of_direct_absorption_at_10_per_μm_eV": 5.41, "direct_absorption_at_589_nm_per_μm": 0, "efficiency_of_an_ideal_solar_cell_0.5_μm_thick_by_direct_absorption_percent": 0.0}, "structure": {"cell": {"a": 8.139, "b": 4.738, "c": 9.782, "beta": 91.68}, "sites": [["Sr", "2a", 0, 0, 0], ["N", "4i", -0.0666, 0, 0.4903], ["I", "4i", 0.3408, 0, 0.1866]], "relaxed_in": "r²SCAN+rVV10", "starting_structure": "a calculated one from the Alexandria database"}, "ground_state": {"method": "r²SCAN+rVV10", "program": "dft", "energy_above_hull_meV_per_atom": 24, "magnetic_order": "none"}, "notes_on_the_results": {"notes": ["Every transition is moved up by 0.59 eV, which without the coupling would make the least direct gap 5.63 eV, as in HSE06. The coupling narrows r²SCAN's least direct gap by 0.26 eV, to 4.79 eV, which the shift makes 5.37 eV. It narrows r²SCAN's band gap by 0.32 eV, and the same change turns the 5.18 eV in HSE06 into 4.86 eV.", "Up to 12 eV, the mean ε₂, smoothed by 0.1 eV, has peaks of 3.3 at 5.9 eV, 4.9 at 7.7 eV and 4.0 at 10.9 eV.", "Without the coupling, by the same functional and shift, absorption would reach 1 per μm at 5.63 eV, which is 0.45 eV above its band gap of 5.18 eV; the index at 589 nm would be 1.75; the Abbe number would be 27.4; a film's efficiency would be 0.0%.", "The remaining notes are on the crystal's structure and ground state.", "The crystal's relaxation moved far from the starting structure."]}, "run_times": {"this_property": ["r²SCAN single point, 2 runs (5 atoms): 7 s (50 k-points) and 13 s (192 k-points) on 4 vCPUs (Intel Xeon).", "r²SCAN single point with band energies, 2 runs (5 atoms, 50 k-points): 16 s (bands at 37 k-points) and 26 s (bands at 103 k-points) on 4 vCPUs (Intel Xeon).", "HSE06 single point with band energies (5 atoms, 30 k-points, bands at 6 k-points): 16 s on 16 vCPUs (Intel Xeon).", "r²SCAN+SOC single point with band energies (5 atoms, 50 k-points, with a search for the band edges over many further k-points): 5 s on 16 vCPUs (Intel Xeon).", "r²SCAN+SOC single point with independent-particle optics (5 atoms, 144 k-points, 3,888-point k-mesh for the optics, 130 bands): 8.7 min on 16 vCPUs (Intel Xeon).", "r²SCAN single point with independent-particle optics (5 atoms, 144 k-points, 3,888-point k-mesh for the optics, 65 bands): 67 s on 16 vCPUs (Intel Xeon).", "r²SCAN single point with independent-particle optics (5 atoms, 96 k-points, 48-point k-mesh for the optics, 65 bands, k·p interpolation between the k-points): 45 s on 4 vCPUs (Intel Xeon).", "Together these used 2.8 vCPU-hours."]}}